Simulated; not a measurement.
{"formula": "FeV2O4", "space_group": "Fd-3m", "property": "the elastic constants, and the bulk, shear and Young's moduli", "method": {"name": "small strains, starting from the crystal as relaxed in vdW-DF-cx", "program": "VASP 6.6.1", "run_in": "vdW-DF-cx", "as_run": ["VASP strained the relaxed crystal, in vdW-DF-cx."], "in_general": "The cell is strained slightly along each independent direction, its atoms are relaxed, and the elastic constants are read from the stresses, in the ground state's own method and magnetic order. The moduli are Hill's means for a dense polycrystal at 0 K. They say how a perfect crystal gives at first, and nothing of when it yields or breaks. Our DFT code, VASP or ABINIT gives the forces and stresses, and our own scripts fit the constants to them. Outside our DFT code they also relax the atoms, and they correct VASP's stress for its cutoff.", "caveats": ["The ground state's runs didn't search the filling of the open d or f shell, so a state of lower energy, perhaps with a gap, may have been missed."]}, "notes": ["VASP strained the relaxed crystal, in vdW-DF-cx."], "values": {"bulk_modulus_in_GPa": 193, "shear_modulus_in_GPa": 42, "Young's_modulus_in_GPa": 118}, "structure": {"origin_choice": 2, "cell": {"a": 8.323}, "sites": [["Fe", "8a", 0.125, 0.125, 0.125], ["V", "16d", 0.5, 0.5, 0.5], ["O", "32e", 0.2586, 0.2586, 0.2586]], "relaxed_in": "vdW-DF-cx", "starting_structure": "a measured one from the Crystallography Open Database"}, "notes_on_the_results": {"notes": ["Elastic constants in GPa (atoms relaxed under strains of about 2%): C₁₁ = 236, C₁₂ = 171, C₄₄ = 50.5.", "A polycrystal, by Hill's mean: bulk modulus 193 GPa, shear modulus 42.3 GPa, Young's modulus 118 GPa, Poisson's ratio 0.40."]}, "run_times": {"this_calculation": ["The learned potential PET-OMat, finite-difference Hessian to precondition DFT's relaxation, 3 runs (14 atoms): 8 to 9 s each on 4 vCPUs (Intel Xeon), summing to 26 s.", "VASP, vdW-DF-cx relaxation in a fixed cell for the elastic constants, 3 runs (14 atoms, 10×10×10 k-mesh, spin-polarised): from 9.4 min (2 steps) to 98 min (5 steps) on 16 vCPUs, summing to 3.0 h.", "Together these used 49 vCPU-hours."]}}